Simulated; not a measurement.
{"formula": "C16H16Br2O4S2", "space_group": "C2/c", "property": "Bader charges", "method": {"name": "r²SCAN+rVV10, with Bader's analysis of the density", "program": "our DFT code", "known_error": "In our tests on over 100 crystals, our DFT code's and VASP's mean charges of an element differed by 0.01 e in the median, and by about 0.3 e at most, in perchlorates, where our DFT code's match a calculation with all the electrons."}, "notes": ["Sites are numbered by element in the order of the structure's list, and are given only where an element's atoms differ by 0.05 e or more.", "A Bader charge is not an oxidation state: in a salt it's usually smaller, and in an alloy it also counts how the atoms share the space.", "Our own script averages the atoms' charges, and gives any maximum of the density on a bond between two like atoms of a non-metal or metalloid to those atoms.", "The remaining notes are on the crystal's structure and ground state.", "In a crystal of molecules, the gap in r²SCAN+rVV10 was typically 35 to 45% narrower than by G₀W₀ in our tests."], "structure": {"cell": {"a": 18.95, "b": 5.696, "c": 16.794, "beta": 112.11}, "sites": [["C", "8f", 0.0389, 0.048, 0.3832], ["C", "8f", 0.0609, 0.1747, 0.9369], ["C", "8f", 0.1368, 0.306, 0.7026], ["C", "8f", 0.1545, 0.127, 0.5779], ["C", "8f", 0.1589, 0.0756, 0.4914], ["C", "8f", 0.1706, 0.09, 0.7218], ["C", "8f", 0.1809, 0.011, 0.1498], ["C", "8f", 0.2366, 0.1245, 0.4886], ["H", "8f", 0.0148, 0.1246, 0.1197], ["H", "8f", 0.0367, 0.0183, 0.3179], ["H", "8f", 0.0397, 0.1738, 0.9892], ["H", "8f", 0.0439, 0.3366, 0.9002], ["H", "8f", 0.1866, 0.007, 0.784], ["H", "8f", 0.2066, 0.1809, 0.1507], ["H", "8f", 0.2231, 0.4995, 0.468], ["H", "8f", 0.2321, 0.0823, 0.4233], ["O", "8f", 0.1006, 0.2071, 0.4263], ["O", "8f", 0.142, 0.1628, 0.9706], ["S", "8f", 0.1172, 0.3861, 0.5978], ["Br", "8f", 0.1132, 0.5039, 0.7782]], "relaxed_in": "r²SCAN+rVV10", "starting_structure": "a measured one from the Crystallography Open Database"}, "values": {"mean_charges_e": {"C": 0.18, "H": 0.05, "O": -1.09, "S": 0.32, "Br": 0.0}, "charges_of_unlike_sites_e": {"C1": 0.46, "C2": 0.47, "C3": -0.32, "C4": -0.25, "C5": 1.04, "C6": 0.03, "C7": 0.0, "C8": 0.02, "H1": 0.04, "H2": 0.02, "H3": 0.02, "H4": 0.07, "H5": 0.08, "H6": 0.09, "H7": 0.07, "H8": 0.02}, "mean_basin_volumes_Å3": {"C": 8.9, "H": 6.6, "O": 13.5, "S": 24.0, "Br": 34.9}}, "ground_state": {"method": "r²SCAN+rVV10", "program": "our DFT code", "energy_above_hull_meV_per_atom": 267, "magnetic_order": "none"}, "run_times": {"this_property": ["Our DFT code, r²SCAN+rVV10 single point with Bader charges (80 atoms, 54 k-points): 68 s on 16 vCPUs (Intel Xeon)."]}}